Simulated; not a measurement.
{"material": "amorphous SiO₂/largely crystalline HfO₂ with an oxide layer of Yb", "family": "dipole layers between amorphous silica and largely crystalline hafnia", "design": {"dopant": "Yb", "codopant": null, "share": 50}, "added_cations_1e14_per_cm2": {"Yb": 7.26}, "method": "Learned potentials made this structure. NEP89 quenched the two films, and PET-MAD relaxed them, and then, with every mass set to 25 u, melted the middle of the stack at 5000 K, held it at 3200 K for 4.5 ps, cooled it to 1400 K in 9 ps and then to 100 K, and relaxed it. r²SCAN in VASP at 420 eV (PAW, Γ point, dipole correction) then relaxed it for up to 12 steps, towards 0.12 eV/Å. Atoms tagged 0 stayed where the potentials put them, and those tagged 2 moved as one body. A threshold shift is the vacuum step of a blank, which is the same stack with a layer of HfO₂, less this stack's. The learned potential is poor for open 4f shells, so it melted Lu in place of Yb, and only the DFT relaxation tells the two apart. There Yb is trivalent, with its 4f electrons held in the core, so their levels are left out of the gap. Our DFT code has no PAW file of Eu, Gd or Yb with 4f in the core, so VASP calculated these cells. The undoped ones are our DFT code's.", "check_against_measurements": "This method missed its check: for six elements, differences between mean shifts were 0.32 V off, where 0.25 was allowed and predicting no change gives 0.44. That supports a large change's direction, and not its size. The other quantities are unchecked. No measured shift was compared for Yb.", "limits": "There is no silicon channel, gate metal or fixed charge, and the layer was put at the interface by hand. The potentials have no explicit long-range electrostatics. PET-MAD's energies favour large dipoles more than r²SCAN's do, so it probably exaggerates differences between layers. The slab's free faces can set its gap. The melt's height is fixed by an assumed volume for each oxide, which the added thickness mostly repeats.", "note": "This is one small glass. Its step scatters from glass to glass by 0.6 to 1.2 V, depending on the layer, so only the mean of many is a prediction. A state's shares are of its weight inside VASP's PAW spheres, and another division would give other shares.", "zero_of_the_shifts": "The blank only adds HfO₂ to HfO₂, which should shift nothing, yet its vacuum step lies 0.26 ± 0.05 V from that of the stack with no layer, for an unknown cause. So the zero of these shifts is unsure by about that much, and those from the blank were mostly more negative than the measured ones.", "threshold_shift_of_all_cells_V": {"mean": -0.272, "standard_error": 0.088, "cells": 127, "mean_from_the_stack_with_no_layer": -0.004}, "r2SCAN": {"vacuum_step_hafnia_less_silica_eV": -1.976, "slab_gap_eV": 3.446, "highest_filled_state_shares": {"Si": 0.0, "O": 0.9, "Hf": 0.0, "Yb": 0.1}, "lowest_empty_state_shares": {"Si": 0.0, "O": 0.14, "Hf": 0.86, "Yb": 0.0}, "threshold_shift_V": 0.45, "largest_force_left_eV_per_angstrom": 0.308, "dopants": {"Yb": {"effective_coordination_number": 4.79, "oxygen_bond_angstrom": 2.2, "share_of_its_oxygens_on_Si": 0.78, "share_of_its_oxygens_on_Hf": 0.34}}, "Si_O_Si_bridges": 35, "oxygens_on_one_Si": 26, "O_O_bonds": 0}, "structure_from_the_learned_potentials": {"cell_angstrom": [10.5, 10.5, 29.0], "elements": "Si Si O O Si O Si O Si Si O O O O O O Si O O Si O O Si O O O O O Si O O O O Si O O Si Si O O Si O Si Si O O Si Si O O O O O O Si O O O O O O O Si O O Si O Si Si O O Si O O O Hf Hf O Hf Hf O Hf Hf O O O O O O Hf O O O O O O O O O Hf Hf O O O Hf Hf O O O Hf O O O O Hf O Hf O O Hf Hf O Hf Hf Hf Hf O O O O O Hf O Hf O O O O O Hf O O O Hf O Yb O O O Yb Yb O O O Yb O Yb O Yb Yb O O O Yb", "tags": "10101111000111100010000110110000000110011110001110101001110001100001000111221222111212212211122122212112111212222121112212112121112222112121112211111111111111111111", "positions_angstrom": [[10.216, 1.916, 12.154], [3.743, 7.962, 6.229], [8.383, 1.241, 15.169], [6.683, 7.696, 8.124], [9.47, 4.745, 12.814], [1.213, 7.655, 9.714], [2.15, 9.464, 13.846], [2.706, 5.623, 9.274], [7.82, 4.75, 7.282], [2.595, 2.684, 7.559], [5.491, 1.182, 6.396], [6.072, 0.894, 14.186], [1.966, 9.297, 12.244], [2.6, 7.879, 14.165], [6.374, 9.949, 10.422], [7.615, 5.301, 8.801], [2.109, 6.927, 8.539], [10.08, 1.79, 8.395], [6.288, 6.557, 10.622], [6.416, 6.373, 9.009], [4.412, 10.348, 8.358], [3.906, 3.559, 7.878], [4.159, 0.345, 6.821], [0.11, 5.828, 13.249], [0.827, 9.696, 14.696], [9.396, 4.462, 7.119], [3.685, 3.083, 12.775], [4.239, 0.934, 10.72], [6.806, 7.455, 6.513], [1.114, 6.364, 7.407], [6.284, 1.548, 8.892], [2.072, 2.208, 8.995], [2.573, 7.153, 5.377], [4.028, 4.717, 8.999], [5.128, 5.672, 8.346], [0.749, 1.456, 10.937], [10.448, 8.754, 9.451], [6.64, 1.864, 7.327], [7.368, 5.939, 6.257], [0.706, 1.693, 13.408], [9.812, 8.401, 16.903], [10.04, 3.516, 11.941], [7.303, 0.038, 14.844], [9.496, 8.738, 6.585], [3.752, 9.564, 5.929], [1.523, 3.654, 6.885], [1.971, 2.248, 17.801], [0.796, 1.24, 9.33], [4.431, 4.124, 10.431], [0.493, 5.216, 5.189], [6.809, 7.062, 13.189], [6.892, 3.44, 7.05], [8.827, 1.121, 12.131], [9.544, 8.254, 8.146], [1.056, 6.641, 5.815], [9.546, 8.803, 10.75], [0.797, 10.129, 9.111], [7.846, 9.377, 13.895], [3.296, 7.754, 7.794], [2.926, 1.389, 6.668], [8.011, 1.134, 6.929], [3.216, 9.51, 19.619], [4.204, 4.402, 12.04], [10.473, 7.84, 5.632], [5.292, 7.533, 5.897], [9.605, 1.288, 6.901], [10.063, 10.273, 6.519], [5.324, 0.412, 9.659], [0.107, 3.94, 6.181], [7.954, 8.522, 6.042], [10.096, 2.412, 5.793], [6.766, 5.938, 12.072], [3.446, 1.565, 17.613], [0.487, 9.374, 20.031], [1.822, 4.182, 21.994], [8.542, 0.681, 23.376], [6.59, 2.414, 18.156], [4.541, 7.687, 21.8], [3.295, 0.683, 23.385], [5.956, 2.432, 22.275], [5.374, 4.249, 18.184], [1.653, 5.763, 18.324], [1.814, 9.409, 18.208], [9.793, 4.185, 21.789], [10.283, 2.526, 20.052], [9.792, 0.684, 21.793], [4.591, 2.436, 23.752], [5.693, 9.426, 20.163], [4.541, 0.687, 21.797], [0.709, 5.933, 22.275], [2.296, 3.79, 18.386], [1.079, 2.377, 16.48], [8.14, 0.985, 18.482], [9.79, 7.684, 21.79], [1.822, 7.685, 21.995], [5.718, 2.376, 20.055], [9.84, 2.436, 23.749], [7.4, 9.434, 23.799], [7.399, 5.929, 23.804], [6.957, 9.551, 18.532], [5.956, 9.433, 22.277], [8.842, 4.177, 14.262], [8.332, 6.146, 19.63], [2.149, 2.433, 23.811], [9.535, 7.762, 19.736], [9.815, 0.628, 19.61], [3.278, 5.716, 12.218], [2.15, 9.434, 23.81], [2.938, 7.478, 18.116], [3.294, 7.683, 23.387], [7.071, 0.683, 21.984], [4.541, 4.19, 21.8], [1.821, 0.683, 21.997], [5.575, 0.52, 18.127], [0.709, 2.433, 22.279], [7.903, 3.849, 18.631], [6.812, 5.727, 18.277], [3.13, 5.817, 19.831], [9.841, 9.429, 23.75], [8.545, 7.68, 23.376], [9.552, 4.38, 19.619], [7.398, 2.431, 23.798], [4.232, 0.779, 19.722], [4.405, 7.58, 19.684], [0.708, 9.432, 22.278], [3.251, 7.413, 16.004], [7.072, 4.183, 21.985], [0.411, 5.992, 20.103], [3.154, 2.333, 20.219], [1.242, 0.948, 18.637], [7.068, 7.681, 21.992], [3.294, 4.183, 23.386], [9.84, 5.93, 23.746], [8.544, 4.18, 23.374], [5.06, 6.987, 15.709], [6.664, 9.727, 16.155], [4.591, 5.934, 23.761], [8.431, 9.448, 19.991], [2.148, 5.934, 23.806], [4.09, 4.048, 19.765], [6.05, 2.492, 16.239], [7.708, 5.799, 16.48], [4.593, 9.436, 23.756], [5.954, 5.931, 22.283], [5.646, 5.941, 20.171], [7.948, 9.743, 11.719], [0.391, 7.683, 18.004], [5.917, 7.68, 18.288], [1.784, 5.97, 16.285], [6.996, 2.852, 14.439], [4.556, 0.577, 15.954], [10.368, 9.914, 17.102], [3.275, 0.151, 14.106], [9.592, 7.543, 15.587], [2.878, 1.249, 12.188], [8.262, 5.328, 11.911], [1.727, 7.032, 12.31], [3.071, 9.437, 16.58], [7.04, 7.509, 15.202], [9.979, 5.446, 15.742], [10.334, 4.868, 17.821], [8.462, 8.244, 17.806], [5.794, 4.671, 12.589], [0.046, 0.993, 15.294]]}, "structure_after_r2SCAN": {"cell_angstrom": [10.5, 10.5, 29.0], "elements": "Si Si O O Si O Si O Si Si O O O O O O Si O O Si O O Si O O O O O Si O O O O Si O O Si Si O O Si O Si Si O O Si Si O O O O O O Si O O O O O O O Si O O Si O Si Si O O Si O O O Hf Hf O Hf Hf O Hf Hf O O O O O O Hf O O O O O O O O O Hf Hf O O O Hf Hf O O O Hf O O O O Hf O Hf O O Hf Hf O Hf Hf Hf Hf O O O O O Hf O Hf O O O O O Hf O O O Hf O Yb O O O Yb Yb O O O Yb O Yb O Yb Yb O O O Yb", "tags": "10101111000111100010000110110000000110011110001110101001110001100001000111221222111212212211122122212112111212222121112212112121112222112121112211111111111111111111", "positions_angstrom": [[10.1, 2.101, 11.999], [3.743, 7.962, 6.229], [8.047, 1.699, 14.934], [6.683, 7.696, 8.124], [9.316, 4.939, 12.605], [1.217, 7.673, 9.711], [1.815, 9.81, 13.604], [2.69, 5.608, 9.252], [7.82, 4.75, 7.282], [2.595, 2.684, 7.559], [5.491, 1.182, 6.396], [5.767, 1.318, 13.897], [1.724, 9.611, 12.005], [2.269, 8.232, 13.953], [6.33, 9.939, 10.409], [7.615, 5.301, 8.801], [2.109, 6.927, 8.539], [10.08, 1.79, 8.395], [6.127, 6.69, 10.561], [6.416, 6.373, 9.009], [4.412, 10.348, 8.358], [3.906, 3.559, 7.878], [4.159, 0.345, 6.821], [-0.026, 6.018, 13.017], [0.49, 10.076, 14.441], [9.396, 4.462, 7.119], [3.716, 3.314, 12.848], [4.252, 1.047, 10.69], [6.806, 7.455, 6.513], [1.114, 6.364, 7.407], [6.284, 1.548, 8.892], [2.072, 2.208, 8.995], [2.573, 7.153, 5.377], [4.028, 4.717, 8.999], [5.128, 5.672, 8.346], [0.705, 1.624, 10.875], [10.431, 8.762, 9.453], [6.64, 1.864, 7.327], [7.368, 5.939, 6.257], [0.589, 2.089, 13.274], [9.483, 8.856, 16.545], [9.776, 3.673, 11.719], [6.979, 0.501, 14.623], [9.496, 8.738, 6.585], [3.752, 9.564, 5.929], [1.523, 3.654, 6.885], [1.587, 2.747, 17.474], [0.789, 1.25, 9.313], [4.408, 4.205, 10.48], [0.493, 5.216, 5.189], [6.808, 7.463, 12.994], [6.892, 3.44, 7.05], [8.819, 1.145, 11.984], [9.544, 8.254, 8.146], [1.056, 6.641, 5.815], [9.545, 8.756, 10.767], [0.77, 10.14, 9.133], [7.611, 9.763, 13.838], [3.296, 7.754, 7.794], [2.926, 1.389, 6.668], [8.011, 1.134, 6.929], [2.83, 10.015, 19.293], [4.117, 4.644, 12.044], [10.473, 7.84, 5.632], [5.292, 7.533, 5.897], [9.605, 1.288, 6.901], [10.063, 10.273, 6.519], [5.312, 0.434, 9.65], [0.107, 3.94, 6.181], [7.954, 8.522, 6.042], [10.096, 2.412, 5.793], [6.678, 6.224, 12.009], [3.047, 2.034, 17.263], [0.097, 9.869, 19.682], [1.412, 4.686, 21.61], [8.132, 1.184, 22.992], [6.21, 2.904, 17.826], [4.13, 8.19, 21.417], [2.885, 1.187, 23.002], [5.546, 2.936, 21.892], [4.998, 4.73, 17.84], [1.294, 6.25, 18.034], [1.454, 9.891, 17.88], [9.383, 4.689, 21.406], [9.892, 3.018, 19.679], [9.382, 1.187, 21.41], [4.181, 2.94, 23.368], [5.308, 9.916, 19.8], [4.131, 1.19, 21.414], [0.299, 6.437, 21.892], [1.938, 4.288, 18.049], [0.648, 2.901, 16.187], [7.754, 1.492, 18.14], [9.38, 8.188, 21.407], [1.411, 8.188, 21.612], [5.313, 2.884, 19.707], [9.429, 2.939, 23.366], [6.989, 9.938, 23.416], [6.989, 6.432, 23.421], [6.574, 10.052, 18.163], [5.546, 9.937, 21.894], [8.636, 4.466, 14.051], [7.969, 6.651, 19.254], [1.738, 2.937, 23.427], [9.154, 8.259, 19.369], [9.434, 1.121, 19.224], [3.151, 5.93, 12.133], [1.74, 9.937, 23.426], [2.562, 7.97, 17.838], [2.884, 8.187, 23.004], [6.661, 1.186, 21.6], [4.131, 4.694, 21.416], [1.411, 1.187, 21.614], [5.195, 1.034, 17.82], [0.298, 2.936, 21.895], [7.509, 4.336, 18.331], [6.439, 6.192, 17.947], [2.763, 6.302, 19.506], [9.43, 9.933, 23.366], [8.135, 8.183, 22.993], [9.164, 4.872, 19.262], [6.988, 2.934, 23.415], [3.832, 1.277, 19.365], [4.047, 8.087, 19.333], [0.297, 9.936, 21.895], [2.966, 7.86, 15.768], [6.661, 4.687, 21.602], [0.022, 6.49, 19.761], [2.758, 2.827, 19.854], [0.868, 1.43, 18.3], [6.658, 8.184, 21.608], [2.884, 4.686, 23.003], [9.43, 6.434, 23.363], [8.134, 4.684, 22.991], [4.768, 7.451, 15.416], [6.247, 10.238, 15.918], [4.181, 6.437, 23.378], [8.052, 9.931, 19.594], [1.738, 6.437, 23.423], [3.703, 4.53, 19.4], [5.648, 2.952, 15.933], [7.371, 6.226, 16.198], [4.183, 9.939, 23.372], [5.544, 6.434, 21.899], [5.267, 6.44, 19.812], [7.904, 9.744, 11.683], [0.035, 8.167, 17.681], [5.557, 8.17, 17.949], [1.487, 6.432, 16.018], [6.622, 3.304, 14.157], [4.236, 1.035, 15.673], [10.004, 10.387, 16.796], [2.991, 0.447, 13.9], [9.316, 7.914, 15.276], [2.816, 1.555, 12.029], [8.127, 5.581, 11.725], [1.59, 7.296, 12.088], [2.763, 9.888, 16.311], [6.779, 7.96, 15.033], [9.773, 5.832, 15.418], [9.993, 5.345, 17.506], [8.081, 8.746, 17.379], [5.698, 5.005, 12.643], [-0.306, 1.412, 15.046]]}, "run_times": ["melt and quench of 2 cells with the learned potential PET-MAD, 64 runs (164 atoms): 2,050 to 5,884 s each on 4 vCPUs (AMD EPYC, Intel Xeon).", "r²SCAN relaxation in VASP, 128 runs (164 atoms): 921 to 14,231 s each on 16 vCPUs (AMD EPYC, Intel Xeon).", "HSE06 single point in VASP, 4 runs (164 atoms): 1,206 to 1,840 s each on 16 vCPUs (AMD EPYC)."]}